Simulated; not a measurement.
{"formula": "La5Zn2Ge", "space_group": "I4/mcm", "property": "orbital make-up of the electronic states", "method": {"name": "r²SCAN, with Löwdin's projections of the states", "program": "our DFT code", "known_error": "In our tests on 61 crystals, our DFT code and VASP agreed within 0.05 eV on a centre and 1 point on a share nine times in ten, but another choice of orbitals often changes a share by 10 to 60% of itself, and typically moves a centre by 0.1 eV, or by 0.3 for an early metal's d and 0.7 for a metal's p."}, "notes": ["Our DFT code projects the states on free atoms' orbitals, made orthogonal by Löwdin's method, and our own script averages over energy, so counts and shares are approximate."], "caution": "The crystal's structure or ground state is in some doubt; see the notes after the results.", "values": {"filled_shells": null, "shares_at_the_fermi_level_percent": null}, "structure": {"cell": {"a": 7.856, "c": 15.262}, "sites": [["La", "4c", 0, 0, 0], ["La", "16l", 0.1702, 0.6702, 0.1531], ["Zn", "8h", 0.3841, 0.8841, 0], ["Ge", "4a", 0, 0, 0.25]], "relaxed_in": "r²SCAN", "starting_structure": "a calculated one from the Alexandria database"}, "ground_state": {"method": "r²SCAN", "program": "our DFT code", "energy_above_hull_meV_per_atom": 42, "magnetic_order": "ferrimagnetic", "kind_of_order_is_decided_in_this_method": false}, "notes_on_the_results": {"notes": ["A run for this analysis departs from the ground state's: a moment differs by 0.16 μB. So one of the two isn't converged, or they are in different states. For that reason its figures, which follow, don't count as the crystal's values. Filled states per atom, of the shells that this analysis covers, with their centre, and in brackets their mean energies around the 10% and the 90% mark: La 5d, 2.3 electrons at −1.31 eV (−4.25 to −0.23); La 4f, 0.1 electrons at −0.91 eV (−3.28 to −0.14); Zn 3d, 9.9 electrons at −7.08 eV (−7.33 to −6.87); Ge 4s, 1.4 electrons at −7.98 eV (−8.13 to −7.34); Ge 4p, 3.0 electrons at −1.86 eV (−2.55 to −0.78). Energies are from the Fermi level, and states are counted down to −12 eV, or −17 for La 5d, Zn 3d, Ge 4s and Ge 4p. A shell may have gaps between its marks, and a little weight in a distant band can pull either one far out. The d shell of La is wide enough to take in part of its neighbours' states, so its count can be too high. The f shell of La is empty in the free atom, so what is counted in it is mixed in from other states, and depends much on the projection.", "A run for this analysis departs from the ground state's: a moment differs by 0.16 μB. So one of the two isn't converged, or they are in different states. For that reason its figures, which follow, don't count as the crystal's values. States at the Fermi level, per eV and per atom of each element: La 5d 1.212, La 4f 0.104, Zn 3d 0.017, Ge 4s 0.018 and Ge 4p 0.184. So the states there are 78% La 5d, 7% La 4f, 2% Ge 4p and 12% in other orbitals. The d shell of La is wide enough to take in part of its neighbours' states, so its share can be too high. The f shell of La is empty in the free atom, so its share depends much on the projection. All the states, of both spins, per eV and atom: 0.970 at the Fermi level. Below it they average 0.844 over 0.3 eV and 0.902 over 1.5 eV, and above it 1.209 and 1.287. Within 1.5 eV of the Fermi level, and averaged over about 0.1 eV, that density is highest (1.84) at the upper end of that range. It is lowest (0.48) at the lower end of that range.", "The remaining notes are on the crystal's structure and ground state.", "The magnetic order is undecided, since the lowest states are too close to rank with confidence. DFT often gives a metal weak moments that the real one lacks, so this one's may not be real."]}, "run_times": {"this_property": ["Our DFT code, r²SCAN single point with density of states, 4 runs (16 atoms, 10×10×10 k-mesh for the density of states, spin-polarised): from 2.1 min (5×5×5 k-mesh) to 9.2 min (8×8×8 k-mesh) on 16 vCPUs (AMD EPYC), summing to 22 min."]}}